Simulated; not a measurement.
{"formula": "YbS", "space_group": "Fm-3m", "property": "relaxed structure and ground state", "method": {"name": "r²SCAN+rVV10", "program": "dft", "spin_orbit_shift_from": {"band gap": "r²SCAN+rVV10+SOC", "formation energy": "r²SCAN+rVV10+SOC"}, "in_general": "The crystal is relaxed with density functional theory in a plane-wave PAW code, using r²SCAN+rVV10, with spin. That is r²SCAN, a meta-GGA functional, with the nonlocal rVV10 term for dispersion forces. DFT starts from a learned potential's guess (PET-MAD or PET-OMat) where that lies near the starting structure, and from the starting structure too where the guess goes far. A few collinear magnetic orders are tried wherever a moment survives, and the relaxation keeps the starting symmetry unless such an order lowers it. All this is at 0 K, for perfectly ordered crystals, without zero-point energy, spin–orbit coupling or a Hubbard U.", "caveats": ["r²SCAN binds trivalent Yb too weakly, by about 0.6 eV for each Yb atom beyond its usual error, and divalent YbCl₂ by 0.4, in our tests against measurement."]}, "notes": ["r²SCAN binds trivalent Yb too weakly, by about 0.6 eV for each Yb atom beyond its usual error, and divalent YbCl₂ by 0.4, in our tests against measurement."], "caution": "Some of these results are doubtful; see the notes after them.", "structure": {"cell": {"a": 5.524}, "sites": [["Yb", "4a", 0, 0, 0], ["S", "4b", 0.5, 0.5, 0.5]], "relaxed_in": "r²SCAN+rVV10", "starting_structure": "a measured one from the Crystallography Open Database", "before_relaxation": {"space_group": "Fm-3m", "cell": {"a": 5.677}, "sites": [["Yb", "4a", 0, 0, 0], ["S", "4b", 0.5, 0.5, 0.5]]}}, "values": {"volume_Å3_per_atom": 21.07, "density_g_per_cm3": 8.08, "formation_energy_eV_per_atom": -2.508, "cohesive_energy_eV_per_atom": 5.17, "band_gap_eV": 0.0, "formation_energy_with_spin_orbit_eV_per_atom": -2.499, "band_gap_with_spin_orbit_eV": 0.0, "magnetic_order": "none"}, "measured": ["Measured at an unlisted temperature: a = 5.677 Å (Valence Instab. Relat. Narrow-Band Phenom., Proc. Int. Conf., page 61, 1977; COD 1538573). The relaxed volume is 7.9% smaller."], "notes_on_the_results": {"notes": ["Relaxed YbS: space group Fm-3m, 2 atoms in the primitive cell, 21.07 Å³ per atom, 8.08 g/cm³", "Neighbours: Yb has 6 S at 2.76 Å [YbS₆ octahedron]. S has 6 Yb at 2.76 Å. The shortest Yb–Yb distance is 3.91 Å.", "Formation energy: −2.508 eV per atom, from fcc Yb (space group Fm-3m) and orthorhombic S₈ (space group Fddd).", "Magnetism: no moments. No lower state came from starting with parallel spins.", "Band gap (r²SCAN+rVV10): none, as the valence and conduction bands overlap, by at least 0.15 eV. The density of states at the Fermi level, averaged over about 0.1 eV, is 0.53 per eV per atom. But r²SCAN puts ytterbium's filled 4f states too high, which often closes a gap. The electrons here nearly fill whole bands, so the real crystal may well be a semiconductor.", "In r²SCAN+rVV10 it is a metal with spin–orbit coupling and without it. The coupling raises the density of states at the Fermi level by 0.42 per eV per atom, to 0.95.", "In r²SCAN+rVV10 the coupling raises the formation energy by 0.009 eV per atom, to −2.499."], "on_the_method": {"caveats": ["The density of states at the Fermi level, averaged over about 0.1 eV, is 0.53 per eV per atom. But r²SCAN puts ytterbium's filled 4f states too high, which often closes a gap."]}}, "run_times": {"this_calculation": ["r²SCAN+rVV10 single point, 4 runs (2 atoms): from 2 s (11×11×11 k-mesh, light settings) to 7 s (11×11×11 k-mesh, spin-polarised, light settings) on 4 vCPUs (Intel Xeon), summing to 19 s.", "r²SCAN+rVV10 relaxation, 2 runs (2 atoms): 12 s (17×17×17 k-mesh, 4 steps) and 15 s (12×12×12 k-mesh, 5 steps) on 4 vCPUs (Intel Xeon).", "r²SCAN+rVV10 single point with band energies (2 atoms, 1,024 k-points, bands at 177 k-points): 4 s on 4 vCPUs (Intel Xeon).", "r²SCAN+rVV10 single point with density of states (2 atoms, 15×15×15 k-mesh): 5 s on 4 vCPUs (Intel Xeon).", "r²SCAN+rVV10+SOC single point with density of states (2 atoms, 15×15×15 k-mesh): 24 s on 16 vCPUs (Intel Xeon).", "Together these used 10 vCPU-minutes."]}}